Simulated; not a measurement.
{"material": "amorphous Si₆₉Ca₃₁ oxynitride with 50% N", "nominal_atomic_percent": {"Ca": 13.18, "N": 28.74, "O": 28.74, "Si": 29.34}, "how_its_cells_were_made": "The learned potential PET-MAD-S 1.6 cooled 6 melts of about 100 atoms (starting temperature 3600 to 4100 K) at 78 to 90 K/ps, with its pressure corrected to DFT's, to 45% of their starting temperature, and then to 300 K in a few ps. VASP, in r²SCAN+rVV10 without spin, then relaxed each glass's atoms and volume at 0 K. Springs kept the hot anions from pairing. So fast a quench leaves more disorder than a real glass has, and the composition may really crystallise or unmix.", "cell": "Number 3 of 6. One cell's values scatter about the glass's.", "atoms_in_the_cell": {"Ca": 13, "N": 28, "O": 29, "Si": 29}, "structure": {"method": "A learned potential's quench, last relaxed in r²SCAN+rVV10 by our DFT code.", "cubic_cell_side_angstrom": 10.738, "positions_angstrom": {"Ca": [[0.39, 5.53, 1.37], [1.08, 8.11, 7.47], [4.92, 9.24, 7.01], [7.79, 5.41, 0.4], [9.77, 0.13, 4.2], [7.81, 10.53, 0.59], [8.54, 5.91, 6.91], [8.19, 0.76, 8.18], [10.33, 7.11, 4.14], [6.32, 2.8, 6.13], [5.23, 10.1, 3.19], [6.06, 5.24, 3.87], [9.87, 2.46, 1.0]], "N": [[4.13, 3.66, 3.48], [3.09, 8.49, 5.88], [6.45, 9.66, 8.96], [6.5, 1.32, 10.19], [0.02, 6.82, 9.3], [9.83, 8.85, 0.55], [0.01, 1.66, 7.63], [5.29, 1.0, 7.62], [3.11, 8.27, 8.85], [5.77, 1.47, 2.61], [10.41, 4.56, 7.4], [2.9, 6.38, 3.73], [1.8, 4.77, 8.53], [1.22, 10.4, 8.55], [10.08, 3.04, 5.12], [5.47, 7.07, 8.19], [5.64, 5.95, 1.61], [3.98, 5.6, 9.99], [3.04, 1.47, 1.74], [8.01, 7.26, 9.67], [4.86, 3.35, 0.78], [0.88, 10.26, 5.74], [7.01, 8.52, 1.81], [1.97, 9.97, 0.28], [3.69, 0.39, 9.6], [3.14, 10.68, 4.05], [7.44, 3.26, 3.98], [4.18, 8.34, 2.27]], "O": [[5.17, 7.94, 10.6], [8.3, 2.74, 7.14], [2.88, 5.06, 1.52], [6.73, 4.09, 9.67], [1.16, 1.79, 3.73], [1.31, 1.75, 10.32], [8.51, 1.1, 2.46], [9.5, 9.12, 8.42], [8.59, 10.31, 6.2], [4.65, 6.4, 5.62], [7.51, 3.07, 1.18], [9.75, 3.98, 2.61], [9.86, 7.78, 6.21], [1.4, 7.75, 1.6], [10.33, 4.33, 10.35], [6.56, 5.05, 6.39], [9.34, 8.87, 3.23], [4.2, 4.74, 7.44], [9.62, 0.89, 10.02], [9.17, 6.6, 1.93], [1.83, 6.14, 6.19], [7.47, 8.08, 7.1], [1.8, 3.54, 5.87], [1.61, 8.52, 3.81], [2.67, 1.24, 7.02], [3.63, 2.89, 8.99], [0.77, 10.53, 2.34], [8.85, 5.47, 4.69], [1.35, 4.36, 3.48]], "Si": [[8.9, 8.9, 6.87], [1.19, 0.51, 7.01], [5.54, 7.66, 1.46], [2.69, 7.79, 2.73], [3.1, 6.9, 5.35], [5.6, 0.33, 9.22], [5.32, 5.83, 7.01], [2.55, 9.69, 9.45], [7.28, 2.2, 2.65], [6.34, 2.93, 10.68], [2.12, 0.69, 2.99], [2.22, 9.59, 4.94], [0.71, 9.26, 1.2], [6.86, 8.03, 8.73], [4.44, 5.02, 0.81], [0.93, 3.17, 4.52], [4.28, 7.22, 9.47], [3.42, 4.49, 8.86], [9.55, 7.95, 9.71], [9.85, 2.98, 6.85], [4.47, 2.49, 2.24], [2.94, 4.77, 3.15], [8.69, 8.15, 1.93], [0.28, 0.99, 9.24], [1.35, 4.72, 6.9], [8.98, 3.98, 4.05], [0.18, 5.16, 9.08], [2.58, 0.87, 0.24], [3.78, 1.52, 8.16]]}}, "density": {"method": "The volume that VASP's r²SCAN+rVV10 gave after the learned potential's quench.", "known_error": "It was 4% from the measured density (root mean square) in 45 oxide glasses and dense films.", "g_per_cm3": 2.94}, "thermal_conductivity": {"method": "Calculated by the harmonic theory of Allen and Feldman, in r²SCAN+rVV10 without spin, by our plane-wave PAW DFT code. That relaxed the cell's atoms again at its volume, to 0.003 eV/Å, and found its force constants by perturbation theory, at 500 eV and Γ. They were interpolated to 4×4×4 wavevectors, with the long-ranged forces of the Born charges. A mode's diffusivity sums its couplings to the others by the heat flux, and we gave that sum's delta function a Gaussian's standard deviation of 1.5 meV, which is four spacings of the lower half of the modes. The modes have Bose–Einstein statistics, and the structure is frozen at every temperature. Anharmonicity, the long free paths of sound waves, any electrons' heat and a film's interfaces are left out.", "known_error": "It usually reads low, and it failed its check on films. For about 55 bulk oxide glasses at room temperature, it gave a median 0.8 of the measured value, and 0.65 to 1.1 for eight in ten. About a quarter of those were measured as diffusivities, which we multiplied by our own heat capacities. For 19 oxide and nitride films the median was 0.8 too, but that range was 0.5 to 1.6, and it predicted the changes between one laboratory's films no better than assuming none. In–Zn and In–Ga–Zn oxides read 0.45 to 0.75, and no oxide of Hf or Zr could be checked. Other temperatures are nearly unchecked, and the cold values can be much lower still, as Si₃N₄'s was at 100 K.", "at_300_k_w_per_m_k": 0.976, "along_x_y_and_z_at_300_k_w_per_m_k": [0.962, 1.02, 0.948], "by_temperature_w_per_m_k": {"100 K": 0.445, "150 K": 0.65, "200 K": 0.795, "250 K": 0.899, "300 K": 0.976, "400 K": 1.08, "500 K": 1.14, "600 K": 1.18}}, "dielectric_response": {"method": "Perturbation theory in r²SCAN+rVV10 by our DFT code, on a shifted 2×2×2 mesh, with the ions' part from the harmonic modes at Γ. One soft mode can dominate that part in a cell.", "known_error": "These weren't themselves checked against measurements. In 356 oxide cells both constants were a median 2% above those of a method in VASP, whose static constant erred by about 25% against measured oxides. That one was 1.6 to 1.8 times too high for five of nine films with much La or Zr, and only 0.4 to 0.6 of the four highest measured constants, those of Nb₂O₅, SrTa₂O₆, LaLuO₃ and a bismuth borate.", "electronic_dielectric_constant": 3.36, "static_dielectric_constant": 9.18, "mean_born_charges_e": {"Ca": 2.41, "N": -2.31, "O": -1.97, "Si": 3.12}}, "run_times": ["r²SCAN+rVV10 relaxation, perturbation theory with a field and Allen–Feldman sums in our DFT code (99 atoms): 410 s on 16 vCPUs (AMD EPYC)."]}